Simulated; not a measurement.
{"formula": "Ca11Au4In9", "space_group": "Cmmm", "property": "Bader charges", "method": {"name": "r²SCAN, with Bader's analysis of the density", "program": "our DFT code", "known_error": "In our tests on over 100 crystals, our DFT code's and VASP's mean charges of an element differed by 0.01 e in the median, and by about 0.3 e at most, in perchlorates, where our DFT code's match a calculation with all the electrons."}, "notes": ["Sites are numbered by element in the order of the structure's list, and are given only where an element's atoms differ by 0.05 e or more.", "A Bader charge is not an oxidation state: in a salt it's usually smaller, and in an alloy it also counts how the atoms share the space.", "Our own script averages the atoms' charges, and gives any maximum of the density on a bond between two like atoms of a non-metal or metalloid to those atoms.", "Electrons between the atoms, as in an electride, count as an atom's unless the density has a maximum there.", "The values leave out spin–orbit coupling."], "structure": {"cell": {"a": 15.089, "b": 22.689, "c": 3.69}, "sites": [["Ca", "2a", 0, 0, 0], ["Ca", "4g", 0.3074, 0, 0], ["Ca", "4i", 0, 0.1604, 0], ["Ca", "4i", 0, 0.3734, 0], ["Ca", "8p", 0.2368, 0.174, 0], ["Au", "8q", 0.1544, 0.3979, 0.5], ["In", "2c", 0.5, 0, 0.5], ["In", "8q", 0.101, 0.2665, 0.5], ["In", "8q", 0.1482, 0.0693, 0.5]], "relaxed_in": "r²SCAN", "starting_structure": "a calculated one from the Alexandria database"}, "values": {"mean_charges_e": {"Ca": 1.33, "Au": -1.42, "In": -1.0}, "charges_of_unlike_sites_e": {"Ca1": 1.29, "Ca2": 1.38, "Ca3": 1.3, "Ca4": 1.38, "Ca5": 1.32, "In1": -0.54, "In2": -1.06, "In3": -1.05}, "mean_basin_volumes_Å3": {"Ca": 15.0, "Au": 31.8, "In": 37.7}}, "ground_state": {"method": "r²SCAN", "program": "our DFT code", "energy_above_hull_meV_per_atom": 2, "magnetic_order": "none"}, "run_times": {"this_property": ["Our DFT code, r²SCAN single point with Bader charges (24 atoms, 168 k-points): 35 s on 16 vCPUs (Intel Xeon)."]}}